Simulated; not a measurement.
{"formula": "CuMg2InS4", "space_group": "I-42m", "property": "band gap under pressure", "method": {"name": "r²SCAN, from cells of slightly less and more volume with the shape and atoms relaxed, at 0 K", "program": "dft", "known_error": "In our tests of r²SCAN on nine mostly stiff crystals without moments, the gap's dE/d ln V was on average 1.0 eV from the measured one and its dE/dP 7 meV per GPa, though a soft crystal's error per GPa can be many times that."}, "notes": ["The remaining notes are on the crystal's structure and ground state.", "r²SCAN puts Cu's and Ag's filled d levels too high, so such a compound's gap is typically 0.6 to 1.1 eV too narrow, and can close."], "structure": {"cell": {"a": 5.609, "c": 11.159}, "sites": [["Cu", "2a", 0, 0, 0], ["Mg", "4d", 0, 0.5, 0.25], ["In", "2b", 0, 0, 0.5], ["S", "8i", 0.2385, 0.2385, 0.1223]], "relaxed_in": "r²SCAN", "starting_structure": "a calculated one, made by putting other elements into a structure from the Materials Project or the Crystallography Open Database and relaxing it with the learned potential PET-OMat"}, "values": {"gap_slope_with_pressure_meV_per_GPa": 60.5, "gap_slope_with_log_volume_eV": -3.97, "least_direct_gap_slope_with_log_volume_eV": -3.97, "hydrostatic_bulk_modulus_GPa": 65.6}, "ground_state": {"method": "r²SCAN", "program": "dft", "energy_above_hull_meV_per_atom": 28, "band_gap_eV": 1.53, "magnetic_order": "none"}, "notes_on_the_results": {"notes": ["With 2% less and more volume (steps of 0.02 in ln V), and the shape and atoms relaxed, the pressure changes by +1.37 and −1.25 GPa, which is a bulk modulus of 65.6 GPa. Each 1% of volume changes a by 0.34% and c by 0.33%.", "The r²SCAN gap changes by +81 meV when squeezed and by −77 meV when stretched, so dE/d ln V is −3.97 eV and dE/dP is 60.5 meV per GPa.", "The gap stays direct, so the least direct gap has nearly the same slope."]}, "run_times": {"this_property": ["r²SCAN relaxation in a fixed cell, 5 runs (8 atoms, 245 k-points): from 13 s (1 step) to 21 s (3 steps) on 4 vCPUs (AMD EPYC), summing to 86 s.", "r²SCAN single point with band energies, 3 runs (8 atoms, 75 k-points): from 11 s to 12 s (both of those: bands at 37 k-points) on 4 vCPUs (AMD EPYC), summing to 35 s.", "Together these used 8.1 vCPU-minutes."]}}